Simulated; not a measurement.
{"formula": "InTaO4", "space_group": "P2/c", "property": "relaxed structure and ground state", "method": {"name": "BLYP", "program": "dft", "in_general": "The crystal is relaxed with density functional theory in a plane-wave PAW code, using BLYP, a GGA functional, with spin. DFT starts from a learned potential's guess (PET-MAD or PET-OMat) where that lies near the starting structure, and from the starting structure too where the guess goes far. A few collinear magnetic orders are tried wherever a moment survives, and the relaxation keeps the starting symmetry unless such an order lowers it. All this is at 0 K, for perfectly ordered crystals, without zero-point energy, spin–orbit coupling, a Hubbard U or long-range dispersion forces."}, "values": {"volume_Å3_per_atom": 12.84, "density_g_per_cm3": 7.75, "formation_energy_eV_per_atom": -2.435, "band_gap_eV": 3.37, "least_direct_gap_eV": 3.55, "magnetic_order": "none"}, "structure": {"cell": {"a": 4.92, "b": 5.943, "c": 5.274, "beta": 91.35}, "sites": [["In", "2e", 0, 0.1754, 0.25], ["Ta", "2f", 0.5, 0.6704, 0.25], ["O", "4g", 0.2409, 0.1248, 0.6009], ["O", "4g", 0.2884, 0.395, 0.0638]], "relaxed_in": "BLYP", "starting_structure": "a measured one from the Crystallography Open Database", "before_relaxation": {"space_group": "P2/c", "cell": {"a": 4.83, "b": 5.775, "c": 5.157, "beta": 91.43}, "sites": [["In", "2e", 0, 0.1784, 0.25], ["Ta", "2f", 0.5, 0.674, 0.25], ["O", "4g", 0.2398, 0.1191, 0.5986], ["O", "4g", 0.2848, 0.397, 0.0632]]}}, "measured": ["Measured at an unlisted temperature: a = 4.830 Å, b = 5.775 Å, c = 5.157 Å and β = 91.43° (Malingowski et al., Inorganic Chemistry, 2012; COD 4329321). The relaxed volume is 7.2% larger. In the measured cell, the relaxed fractional coordinates put every atom within 0.04 Å of its measured place."], "notes_on_the_results": {"notes": ["Relaxed InTaO₄: space group P2/c, 12 atoms in the primitive cell, 12.84 Å³ per atom, 7.75 g/cm³", "Neighbours: In has 6 O (2 at 2.18, 2 at 2.19 and 2 at 2.29 Å) [InO₆ octahedron, angles 78 to 106°]. Ta has 6 O (2 at 1.92, 2 at 2.01 and 2 at 2.16 Å) [TaO₆ octahedron, uneven bonds, angles 75 to 101°]. O1 has 1 Ta at 1.92 Å and 2 In at 2.19 and 2.29 Å. O2 has 2 Ta at 2.01 and 2.16 Å and 1 In at 2.18 Å. The shortest Ta–Ta distance is 3.33 Å, In–In 3.36 Å and In–Ta 3.68 Å.", "Formation energy: −2.435 eV per atom, from tetragonal In (space group I4/mmm), bcc Ta (space group Im-3m) and O₂ molecules.", "Magnetism: no moments survive from a start with parallel spins.", "Band gap (BLYP): 3.37 eV, indirect, from a point near k = (0.34, 0, −0.27) to a point near k = (0.14, 0, 0.46). The least direct gap is 3.55 eV, at Γ. Here k is in the reciprocal axes of the conventional cell."]}, "run_times": {"this_calculation": ["BLYP single point, 2 runs (12 atoms): 6 s (72 k-points, spin-polarised) and 6 s (256 k-points) on 4 vCPUs (AMD EPYC).", "BLYP relaxation (12 atoms, 72 k-points, 10 steps): 21 s on 4 vCPUs (AMD EPYC).", "BLYP single point with band energies, 3 runs (12 atoms, 60 k-points): from 3 s (bands at 20 k-points) to 11 s (bands at 47 k-points) on 4 vCPUs, summing to 23 s.", "Together these used 3.7 vCPU-minutes."]}}